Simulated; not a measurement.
{"step": "RhCl3* → RhCl2* + Cl*", "covered_by": "H*, 12 in the cell, or 11.9 a nm²", "face": "RhAl(110)", "about": "Part of a network of reactions for the thermal atomic layer deposition of RhAl on itself. The slab was cut from the crystal at rev-vdW-DF2's lattice (a = 2.990 Å), and is 6.4 Å thick, with its lowest 50% of atoms held and Al and Rh outermost. In rev-vdW-DF2 it had the lowest surface energy of 8 endings of 5 low-index faces that aren't polar, each in its smallest cell, at chemical potentials midway between those of the film's equilibria with its two neighbouring solids. In rev-vdW-DF2's tests of this slab with Cl, CO and an adatom, a finer k-mesh than the energies' moved an energy of adsorption by up to 0.04 eV (2.3%), a wider cell (where the site was the same) by 0.009 eV (0.5%), and more held layers by 0.06 eV (3.7%), where the percentages are of those energies' mean size.", "method": "Plane-wave PAW DFT in our DFT code. rev-vdW-DF2 made the structures and vibrations, from starts that learned potentials proposed, and r²SCAN+rVV10, optB88-vdW and RPBE are single points on those structures. optB88-vdW is close kin to rev-vdW-DF2, so their agreement shows little. RPBE has no dispersion, so it binds large fragments too weakly, to the slab and to each other. A star marks what is adsorbed. Energies are electronic, with no zero-point energy unless they say so. PET-MAD ran with D3 dispersion. The slab is Al32Rh32, with its lowest 32 atoms held, in a cell of 1.01 nm² by 22.5 Å, with a dipole correction. Its k-mesh is 2×2 shifted for structures and 3×3 for energies, which are extrapolated from a Gaussian smearing of 0.2 eV. Each energy had a search for lower electronic states. rev-vdW-DF2's also tested for a magnet, and the other methods have spin only where it found one. In a bond or a structure the slab's atoms are marked (s) and the layer's (l), and z is from the slab's highest atom under the layer alone. Atoms count as bonded within 1.22 times the sum of their covalent radii plus 0.1 Å, and hollows of different stacking aren't told apart. Wavenumbers are with the slab held still, so by the reduced mass the stretch of a bond to one of its atoms is too low, by up to about half where that atom is much the lighter. The layer is held still too, so the stretch of a heavy atom's bond to one of its light atoms can be several times too low. The layer's copies are spectators, and whatever the equation names is added to them. Every structure has that same count, which stay whole on the slab but are arranged anew, and its energy is taken against the layer alone, as its own search arranged it, which needn't be the lowest way. What is added can squeeze the spectators into the rest of a small cell, which can cost more than on a wide face at this coverage. Only a metal atom that is added, bare or in a complex, may bond to spectators, and not if one of its ligands is their like. Any other bond to one counts as another species, and so as another step. Whether such a layer would form, or last at a process's temperature, isn't tested here. Each reactant and product is at its lowest found, in a cell of its own with the whole layer. But RhCl3* was sought by landing the free molecule, so a lower form may lie behind a barrier. A path may pass through such a form, and the values still count from the given one.", "the_layer_alone_in_rev-vdW-DF2": {"copies_by_their_bonds": {"H to 1 Rh": 8, "H to 1 Al and 1 Rh": 4}}, "search": "The learned potential PET-MAD began 18 scans and 40 guesses with the bonds half made, tried tops in 64 further arrangements of the spectators, and refined the lowest. DFT tried 3 of its lowest paths, and a lower one may exist. Moves between sites, of the spectators too, are taken to be faster than the step.", "known_errors": ["Against 15 barriers of small molecules on Ru, Rh, Ir and NiAl, derived from measurements (three are those of functionals that match molecular beams, one of them RPBE), the mean absolute error was 0.41 eV (46% of the mean size) in rev-vdW-DF2, 0.50 (55%) in r²SCAN+rVV10, 0.35 (39%) in optB88-vdW and 0.16 (18%) in RPBE. On average rev-vdW-DF2 put the 7 from the gas 0.56 eV (77%) too low, the 5 splittings on the surface 0.29 eV (31%) too low and the 3 recombinations 0.28 eV (22%) too high. In rev-vdW-DF2, 29 differences between them of over 0.2 eV (0.87 on average) were 58% off, and 86% had the right sign. So rev-vdW-DF2 missed our pass mark (0.2 eV and 25%, with differences under 50% off and 85% right in sign). RPBE met it. Trends between faces are barely tested. No measured case had a halogen, a precursor or a large ligand, or was on Mo or a silicide.", "In all 26 whole reactions that were checked against tabulated enthalpies (of metal halides, carbonyls and RuO₄), all four methods put the way from the gaseous precursor to the film too far uphill, by a mean 1.6 to 1.9 eV a molecule (47% to 57% of the mean size). Their spread doesn't show this error, and how it's shared among the steps is unknown.", "That check is of clean faces. Among spectators only two values were checked, water's binding among O on Ru and CO's barrier to burning among O on Rh (with 0.44 of a layer, against the measured 0.5), and the mean absolute error was 0.18 eV (20% of the mean size) in rev-vdW-DF2, 0.33 (37%) in r²SCAN+rVV10, 0.18 (21%) in optB88-vdW and 0.27 (30%) in RPBE. These are too few for a pass.", "A lower arrangement may exist. A fragment that is no step's reactant has seldom had such a start.", "Of 161 random states and tops on covered faces, a search twice as long from another seed found one lower by over 0.1 eV for 29 (18%), by 1.12 eV at most, and only a higher one for 25. It found one for 1 of the 2 that had none.", "In 14 random cases with no spin in the narrower cells, VASP's r²SCAN+rVV10 gave the saddles' heights over their two ends within 0.008 eV of this program's on average (1.0% of their mean size), and 0.04 eV at worst."], "outcome": "The top is a saddle that was converged on DFT's forces, with a negative curvature along its mode. DFT relaxations from its two sides gave the structures before and after it. Those could stop at 0.05 eV/Å, so either may be a shelf and no true minimum.", "top_above_the_reactants_eV": {"covered": {"rev-vdW-DF2": 0.57, "r²SCAN+rVV10": 0.51, "optB88-vdW": 0.49, "RPBE": 0.43, "range": "0.14 eV, 28% of their mean size (0.08 eV without RPBE)"}, "clean": {"rev-vdW-DF2": 0.08, "r²SCAN+rVV10": 0.24, "optB88-vdW": 0.06, "RPBE": 0.05}}, "top_above_the_free_molecule_eV": {"covered": {"rev-vdW-DF2": -4.03, "r²SCAN+rVV10": -4.2, "optB88-vdW": -4.12, "RPBE": -2.55, "range": "1.65 eV, 44% of their mean size (0.17 eV without RPBE)", "signs": "agree"}, "clean": {"rev-vdW-DF2": -4.56, "r²SCAN+rVV10": -4.73, "optB88-vdW": -4.54, "RPBE": -2.96}}, "rise_of_the_top_from_the_clean_face_eV": {"rev-vdW-DF2": 0.54, "r²SCAN+rVV10": 0.53, "optB88-vdW": 0.42, "RPBE": 0.41, "range": "0.13 eV, 27% of their mean size (0.12 eV without RPBE)", "signs": "agree"}, "rates": {"about": "By transition-state theory, at kT/h over the highest in free energy of the top and the two sides, with no tunnelling, diffusion or count of equivalent paths. Where two fragments meet, a constant is per site, and is to be multiplied by both coverages. The adsorbate's atoms vibrate harmonically on a rigid slab, with imaginary modes and those under 50 cm⁻¹ raised to that, which understates the entropy of what is loosely bound. They leave out the layer's own vibrations and the entropy of its arrangements. The products apart have no energy here, so no rise to them is counted.", "°C": [200, 300, 400], "forward": {"rev-vdW-DF2_zero_point_change_to_the_top_eV": -0.02, "rev-vdW-DF2_prefactor_over_the_top_at_300_°C_per_s": "7.3e+12", "log10_rate_constant_per_s": {"rev-vdW-DF2": [6.9, 8.0, 8.7], "r²SCAN+rVV10": [7.6, 8.6, 9.2], "optB88-vdW": [7.9, 8.8, 9.4], "RPBE": [8.5, 9.3, 9.8], "range": [1.6, 1.3, 1.1], "range_without_RPBE": [1.0, 0.8, 0.7]}}, "from_the_gas": {"about": "Of an ideal gas that is trapped at every collision, and then either leaves or takes this step, on 15 sites a nm². It assumes a free way to where the path begins, which may be a ready hole in the layer, so the real chance may be orders of magnitude lower.", "collisions_per_site_and_s_at_10_Pa": [5600.0, 5100.0, 4700.0], "log10_chance_per_collision_if_the_way_in_is_free": {"rev-vdW-DF2": [0.0, 0.0, 0.0], "r²SCAN+rVV10": [0.0, 0.0, 0.0], "optB88-vdW": [0.0, 0.0, 0.0], "RPBE": [0.0, 0.0, 0.0], "range": [0.0, 0.0, 0.0], "range_without_RPBE": [0.0, 0.0, 0.0]}}}, "in_rev-vdW-DF2": {"apart": {"RhCl3*": "Rh to 1 Al and 2 Rh; Cl to 1 Al (×2); Cl to 2 Al; Rh to a spectator's H"}, "along_the_path": {"before": {"eV_against_the_top_on_the_structures_mesh": -0.5, "parting_Rh1–Cl4_Å": 2.34, "bonded": "Rh to 1 Al and 2 Rh; Cl to 1 Al (×2); Cl to 2 Al; Rh to a spectator's H"}, "top": {"eV_against_the_top_on_the_structures_mesh": 0.0, "parting_Rh1–Cl4_Å": 2.83, "bonded": "Rh to 2 Al and 2 Rh; Cl to 1 Al (×2); Cl to 1 Al and 1 Rh; Rh to a spectator's H"}, "after": {"eV_against_the_top_on_the_structures_mesh": -0.11, "parting_Rh1–Cl4_Å": 3.3, "bonded": "Rh to 2 Al and 2 Rh; Cl to 1 Al (×2); Cl to 1 Al and 1 Rh; Rh to a spectator's H"}}, "at_the_top": {"bonds_to_the_slab_Å": {"Rh1–Al(s)": [2.41, 3.12], "Rh1–Rh(s)": [2.67, 2.78], "Cl2–Al(s)": [2.35], "Cl3–Al(s)": [2.26], "Cl4–Al(s)": [2.38], "Cl4–Rh(s)": [2.68]}, "own_bonds_Å": {"Rh1–Cl2": 2.46, "Rh1–Cl3": 2.72, "Rh1–Cl4": 2.83}, "bader_charge_e": -2.12, "bader_charges_e": {"Rh1": -0.09, "Cl2": -0.67, "Cl3": -0.72, "Cl4": -0.63}, "work_function_eV": {"the_layer_alone": 4.74, "with_it": 5.37}, "moment_of_the_cell_μB": 0.74, "wavenumbers_cm-1": "80i 75 93 108 111 126 140 156 197 199 244 253", "to_the_nearest_spectators_Å": ["Rh1–H(l) 1.68", "Cl2–H(l) 2.46", "Cl3–H(l) 2.69"], "structure_Å": "Rh1 0.00 0.00 1.90; Cl2 2.00 1.24 2.61; Cl3 -1.98 1.61 2.83; Cl4 0.51 -2.78 2.06; Al(s) -2.38 1.54 0.60; Al(s) 1.04 -0.87 -0.09; Rh(s) 0.07 1.56 -0.26; Rh(s) -1.63 -0.78 -0.22; Al(s) 2.66 1.48 0.37; Al(s) -0.71 -3.27 0.07; Rh(s) 1.95 -3.37 -0.12; H(l) -1.42 -0.82 1.55; H(l) 2.75 -0.57 1.13; H(l) -2.30 3.70 1.16"}}, "doubts": ["The barrier to getting through the layer from the gas has no estimate here, and may be what limits this step.", "Some of these results are doubtful; see the notes after them."], "notes_on_the_results": {"doubts": ["On PET-MAD 18 of 56 starts of RhCl3* broke up, so it may split where it reaches the slab, as most of those starts put it in a ready hole in the layer. Its state is only the lowest that stayed whole.", "In rev-vdW-DF2 3 of 6 starts of RhCl3* on the clean face didn't stay as they were. The lowest of those became RhCl2* + Cl*, 0.70 eV below the given state, which may be short-lived.", "On PET-MAD 102 of 112 starts of RhCl3* on the clean face broke up, so it may split as it lands. Its state is only the lowest that stayed whole."]}, "run_times": ["a search for a fragment's layers with the learned potential PET-MAD (88 atoms): 1,037 s on 16 vCPUs (AMD EPYC).", "anneals by molecular dynamics, and relaxations with a learned potential, and not DFT (76 atoms): 108 s on one shared H100.", "relaxations with a learned potential, and not DFT (76 atoms): 1 s on one shared H100.", "rev-vdW-DF2 relaxation of a slab in our DFT code, 5 runs (76 atoms): 35 to 87 s each on 16 vCPUs (AMD EPYC, Intel Xeon).", "rev-vdW-DF2 single point on a slab in our DFT code, with a search for lower electronic states, 3 runs (76 to 80 atoms): 25 to 290 s each on 16 vCPUs (AMD EPYC, Intel Xeon).", "a search for a fragment's poses with the learned potential PET-MAD (68 atoms): 1,139 s on 16 vCPUs (Intel Xeon).", "a search for a step's saddles with the learned potential PET-MAD, 2 runs (68 to 80 atoms): 828 to 2,009 s each on 16 vCPUs (AMD EPYC, Intel Xeon).", "a search for a fragment's poses among spectators with the learned potential PET-MAD (80 atoms): 470 s on 16 vCPUs (AMD EPYC).", "rev-vdW-DF2 search for a saddle and its ends in our DFT code, with the learned potential PET-MAD choosing the steps (80 atoms): 837 s on 16 vCPUs (AMD EPYC).", "r²SCAN+rVV10 single point on a slab in our DFT code, with a search for lower electronic states, 2 runs (76 to 80 atoms): 96 to 386 s each on 16 vCPUs (AMD EPYC, Intel Xeon).", "optB88-vdW single point on a slab in our DFT code, with a search for lower electronic states, 2 runs (76 to 80 atoms): 39 to 209 s each on 16 vCPUs (AMD EPYC, Intel Xeon).", "RPBE single point on a slab in our DFT code, with a search for lower electronic states, 2 runs (76 to 80 atoms): 33 to 305 s each on 16 vCPUs (AMD EPYC, Intel Xeon).", "rev-vdW-DF2 force constants of an adsorbate by finite differences in our DFT code (80 atoms): 314 s on 16 vCPUs (AMD EPYC)."]}